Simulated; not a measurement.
{"what": "the Ru 3d XPS line, atom by atom", "series": ["the Ru 3d line in this stack, by the atom's bonds and depth, with typical atoms of the commonest and the most unlike bondings", "the Ru 3d line of Ru in each bonding at an interface, from that of the Ru electrode there, by the stack"], "stack": "amorphous Al₂O₃ between Ru(0001) electrodes", "model": "The clean cell has 215 atoms and an area of 95 Å², with sides of 9.8 and 9.8 Å. It repeats the electrode and the oxide with no vacuum, so it's a shorted capacitor with two interfaces, whose outer planes of metal are 18.9 Å apart. The electrode is 5 atomic planes of hcp Ru(0001). It has r²SCAN's lattice. The oxide has its exact formula, with no further oxygen for the electrode. So thin a glass lies partly in layers along the electrodes. The learned potential PET-MAD melted the oxide and cooled it over 19 ps to its bulk's density, with springs that kept the electrode whole and the layers from mixing. r²SCAN took the lowest of 3 such stacks, tried 14 local disturbances on it (none of the last round lowered it by over 0.06 eV), and relaxed its atoms and period. It is one model, and a real interface has many structures. A barrier comes from a straight line through the oxide's inner potentials, extended towards the metal, though in a glass they can bend. ", "method": "XPS binding energies by ΔSCF in VASP 6.6.1, with plane waves to 420 eV and PAW potentials, in the meta-GGA r²SCAN, the meta-GGA LAK and the GGA PBEsol, each self-consistent. A binding energy is the total energy with one core electron taken from one atom, less the ground state's, with the atoms held. The valence electrons relax about the hole. The hole is spherical and has no spin, and the other core electrons are frozen, so there are no multiplets, spin–orbit splittings, satellites or widths. The structures were relaxed beforehand in our DFT code's r²SCAN. The runs have the one k-point (¼, ¼, 0), 0.2 eV of Gaussian smearing and no spin. The electron goes to the Fermi level, so the cell stays neutral. The hole's periodic images are removed by this study's own model of a Gaussian charge between grounded plates, with the oxide's calculated optical permittivity. The metal's electrons screen the hole, partly on its own atom, whose gain is counted in the bands within about 1 eV of the Fermi level. Holes are made only in the metal and within about 5.5 Å of it, since in so small a cell a further one and its images can pull the oxide's conduction band down to the Fermi level. The PAW files are Al_GW, O and Ru_sv. Where mixing didn't settle, a run went on by direct minimisation, and any error from FEXCP is that first try's.", "known_errors": "Against measurements, this study's HSE06 values (r²SCAN's at metals) were off on average by 0.32 eV (28.4%) in 55 shifts of atoms at interfaces or defects (with the right sign in 50 of the 51 of 0.3 eV or more), 0.33 eV (12.1%) in 16 shifts between layers (with the right sign in 16 of the 16 of 0.3 eV or more) and 0.42 eV (42% of a typical shift of 1 eV) in 38 lines counted from another element's or from a metal's Fermi level. Our marks are 25% with nine right signs in ten for each of the first two groups, and 0.5 eV for the third. By those, the first misses. Without GeO₂'s values, whose miss led us to change Ge's PAW file, the first group was 0.29 eV (26.6%) off, and the first misses. 49 more measured values have no calculated one. A measured peak's assignment to a bonding is itself often inferred, and some were measured on another shell, as Ga's and Ge's 3d. As a test of the frozen core, HSE06's shifts between gas molecules were set against all-electron ΔSCF in PySCF: Ru 3d was, in one shift, 0.19 eV (3%) too large. The oxide's binding energies include this model's interface dipole, and are probably too high: against 18 measurements, such stacks' barriers for electrons in our DFT code's HSE06 were 0.8 eV off on average (25%) with oxidised interfaces and 1.3 eV (42%) with stoichiometric ones, mostly too low. In r²SCAN, in two stacks on Ru, a 4 × 4 mesh of k-points lowered the metal's line by 0.12 to 0.13 eV, which can be most of a metal atom's shift, and six of the oxide's by up to 0.06 eV (6% of a shift of 1 eV). In four stacks, twice the area moved eight of the oxide's lines by −0.07 to +0.12 eV. It raised most those whose hole draws part of an electron into the oxide, as happens where the barrier is low. ", "conventions": "A shift is positive where the binding energy is higher, and counts from a layer's mean line in the clean stack: Ru 3d from that of the electrode. A mean line is that of the layer's regular inner atoms, with their mean initial state and the mean screening of up to three of them. In the oxide they are those 3 to 5.5 Å from the metal, which screens them more than it would a thick film, and so unevenly that this zero is uncertain by a few tenths of an eV. A shift's initial-state part is that of the core's Kohn–Sham level in the ground state, and its final-state part is the rest, which comes from how the hole is screened. Each binding energy is calculated as a difference from the same line in a gas. A shift uses no measured value. Bader charges are our DFT code's, in r²SCAN, without the hole. Atoms keep their numbers in the clean stack. A depth counts from the plane that divides two layers, which an interface's own atoms can lie on either side of.", "mean_lines": [{"line": "Ru 3d", "layer": "electrode", "inner_atoms": 15, "of_which_a_hole_counts_in_the_mean": 1, "shift_eV": "the zero", "Ru 3d binding energy from the Fermi level, less that of gaseous RuO₄ from the vacuum, eV": {"r²SCAN": -15.13, "LAK": -15.23, "PBEsol": -14.58}, "standard_deviation_of_their_initial_state_shifts_in_PBEsol_eV": 0.01}], "atoms_with_a_hole": [{"atom": "Ru41", "place": "4.2 Å into the electrode from the electrode's outer plane at interface 1", "bonds_angstrom": {"Ru24": 2.607, "Ru57": 2.642, "Ru27": 2.651, "Ru58": 2.654, "Ru54": 2.664, "Ru28": 2.682, "Ru45": 2.688, "Ru42": 2.697, "Ru44": 2.698, "Ru40": 2.707, "Ru37": 2.717, "Ru38": 2.728}, "bader_charge": -0.01, "Ru 3d shift, eV": {"r²SCAN": 0.0, "LAK": 0.0, "PBEsol": 0.0}, "parts_of_PBEsol's_shift_eV": {"initial_state": 0.0, "final_state": 0.0}, "Ru 3d binding energy from the Fermi level, less that of gaseous RuO₄ from the vacuum, eV": {"r²SCAN": -15.13, "LAK": -15.24, "PBEsol": -14.57}}, {"atom": "Ru74", "place": "in the electrode's outer plane at interface 1", "bonds_angstrom": {"Ru60": 2.56, "Ru57": 2.583, "Al153": 2.595, "Ru46": 2.621, "Ru73": 2.679, "Ru70": 2.686, "Ru71": 2.69, "Ru63": 2.711, "Ru75": 2.725, "Ru62": 2.73}, "bader_charge": -0.58, "Ru 3d shift, eV": {"r²SCAN": -0.47, "LAK": -0.48, "PBEsol": -0.45}, "parts_of_PBEsol's_shift_eV": {"initial_state": -0.41, "final_state": -0.04}, "Ru 3d binding energy from the Fermi level, less that of gaseous RuO₄ from the vacuum, eV": {"r²SCAN": -15.61, "LAK": -15.72, "PBEsol": -15.03}}, {"atom": "Ru14", "place": "in the electrode's outer plane at interface 2", "bonds_angstrom": {"O145": 2.138, "Ru30": 2.58, "Ru27": 2.591, "Ru16": 2.604, "Ru10": 2.656, "Ru13": 2.708, "Ru11": 2.737, "Ru2": 2.763, "Ru15": 2.769, "Ru3": 2.81}, "bader_charge": 0.15, "Ru 3d shift, eV": {"r²SCAN": -0.18, "LAK": -0.2, "PBEsol": -0.16}, "parts_of_PBEsol's_shift_eV": {"initial_state": -0.07, "final_state": -0.09}, "Ru 3d binding energy from the Fermi level, less that of gaseous RuO₄ from the vacuum, eV": {"r²SCAN": -15.31, "LAK": -15.44, "PBEsol": -14.73}}, {"atom": "Ru10", "place": "in the electrode's outer plane at interface 2", "bonds_angstrom": {"Ru23": 2.552, "Ru27": 2.564, "Ru7": 2.585, "Ru26": 2.591, "Ru14": 2.656, "Ru11": 2.679, "Ru6": 2.713, "Ru9": 2.726, "Ru13": 2.764}, "bader_charge": -0.03, "Ru 3d shift, eV": {"r²SCAN": -0.43, "LAK": -0.44, "PBEsol": -0.4}, "parts_of_PBEsol's_shift_eV": {"initial_state": -0.29, "final_state": -0.11}, "Ru 3d binding energy from the Fermi level, less that of gaseous RuO₄ from the vacuum, eV": {"r²SCAN": -15.56, "LAK": -15.67, "PBEsol": -14.98}}, {"atom": "Ru2", "place": "in the electrode's outer plane at interface 2", "bonds_angstrom": {"Ru18": 2.541, "Ru19": 2.566, "Ru30": 2.574, "Al177": 2.613, "Ru5": 2.654, "Ru6": 2.655, "Ru1": 2.689, "Ru3": 2.762, "Ru14": 2.763, "Ru13": 2.777, "Al183": 3.079}, "bader_charge": -0.3, "Ru 3d shift, eV": {"r²SCAN": -0.43, "LAK": -0.44, "PBEsol": -0.41}, "parts_of_PBEsol's_shift_eV": {"initial_state": -0.33, "final_state": -0.08}, "Ru 3d binding energy from the Fermi level, less that of gaseous RuO₄ from the vacuum, eV": {"r²SCAN": -15.57, "LAK": -15.67, "PBEsol": -14.98}}], "agreement_of_the_functionals_on_those_shifts": {"margin": 0.1, "all methods": {"on_each_atom's_sign": {"agree": 4, "disagree": 0, "too_close_to_tell": 1}, "on_each_pair's_order": {"agree": 7, "disagree": 0, "too_close_to_tell": 3}}, "LAK against r²SCAN": {"on_each_atom's_sign": {"agree": 4, "disagree": 0, "too_close_to_tell": 1}, "on_each_pair's_order": {"agree": 7, "disagree": 0, "too_close_to_tell": 3}, "mean_difference": -0.01, "mean_absolute_difference_as_percent_of_the_mean_size": 3.3, "mean_absolute_difference_in_changes_between_atoms_as_percent_of_their_mean_size": 3.4}, "PBEsol against r²SCAN": {"on_each_atom's_sign": {"agree": 4, "disagree": 0, "too_close_to_tell": 1}, "on_each_pair's_order": {"agree": 7, "disagree": 0, "too_close_to_tell": 3}, "mean_difference": 0.018, "mean_absolute_difference_as_percent_of_the_mean_size": 6.0, "mean_absolute_difference_in_changes_between_atoms_as_percent_of_their_mean_size": 5.0}}, "PBEsol's initial-state shifts of all the Ru atoms, with no hole": [{"layer": "electrode", "bonded_to": "nine Ru and two Al", "atoms": 1, "mean_eV": -0.33}, {"layer": "electrode", "bonded_to": "nine Ru and one Al", "atoms": 10, "mean_eV": -0.33, "range_eV": [-0.42, -0.22]}, {"layer": "electrode", "bonded_to": "eight Ru and one O", "atoms": 2, "mean_eV": -0.1, "range_eV": [-0.18, -0.03]}, {"layer": "electrode", "bonded_to": "nine Ru and one O", "atoms": 10, "mean_eV": -0.09, "range_eV": [-0.22, 0.14]}, {"layer": "electrode", "bonded_to": "nine Ru", "atoms": 7, "mean_eV": -0.27, "range_eV": [-0.29, -0.22]}, {"layer": "electrode", "bonded_to": "twelve Ru", "atoms": 45, "mean_eV": 0.08, "range_eV": [-0.03, 0.17]}], "median minutes for one hole on 32 CPUs, with each functional starting from the last one's orbitals": {"PBEsol": 10.6, "r²SCAN": 7.3, "LAK": 12.6}, "run_times": ["single points of the ground state in VASP, in PBEsol, then r²SCAN, then LAK (215 atoms): 1,818 s on 32 vCPUs (AMD EPYC).", "single points with a core hole in VASP, in PBEsol, then r²SCAN, then LAK, 5 runs (215 atoms): 1,302 to 2,511 s each on 32 vCPUs (AMD EPYC, Intel Xeon)."]}